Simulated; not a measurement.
{"formula": "LiNiCo2F8", "space_group": "Cmmm", "property": "a calculation that gave no result", "of": {"calculation": "a sum over the Fermi surface"}, "method": {"name": "a sum over the Fermi surface, for the crystal as relaxed in r²SCAN+U (U = 2.4 eV on Ni and 2.3 eV on Co)", "program": "dft"}, "notes": ["The remaining notes are on the crystal's structure and ground state.", "r²SCAN+U can choose the wrong magnetic order, or give one to a crystal that really has none."], "caution": "The crystal's structure or ground state is in some doubt; see the notes after the results.", "structure": {"cell": {"a": 6.443, "b": 6.557, "c": 6.2}, "sites": [["Li", "2a", 0, 0, 0], ["Ni", "2d", 0, 0, 0.5], ["Co", "4l", 0, 0.5, 0.2455], ["F", "4i", 0, 0.3077, 0], ["F", "4j", 0, 0.3057, 0.5], ["F", "8o", 0.2024, 0, 0.2562]], "relaxed_in": "r²SCAN+U (U = 2.4 eV on Ni and 2.3 eV on Co)", "starting_structure": "a calculated one from the Alexandria database"}, "ground_state": {"method": "r²SCAN+U", "program": "dft", "energy_above_hull_meV_per_atom": 16, "magnetic_order": "ferrimagnetic"}, "notes_on_the_results": {"notes": ["The sums over the Fermi surface didn't settle. Its pockets are too small for the densest k-meshes that were used.", "The remaining notes are on the crystal's structure and ground state.", "The ground state's Fermi level lies about 0.2 eV above a gap of about 1.0 eV, with 1 electron between them for every 12 atoms, and about 0.2 eV below a gap of about 2.0 eV, with 1 hole between them for every 12 atoms.", "The crystal comes out as a metal with its U, which suits insulators: a U favours moments, and an order of charges or orbitals that would open a gap can be missed."]}, "run_times": {"this_calculation": ["r²SCAN+U single point with band energies, 37 runs (12 atoms, 640 k-points, spin-polarised): from 17 s (bands at 333 k-points) to 55 s (bands at 562 k-points) on 16 vCPUs (Intel Xeon), summing to 22 min.", "BoltzTraP2, band interpolation and Boltzmann transport, 4 runs (12 atoms, 2 bands): from 2 s (111 irreducible k-points) to 12 s (1,688 irreducible k-points) on 4 vCPUs (AMD EPYC), summing to 19 s.", "BoltzTraP2, band interpolation and Boltzmann transport, 2 runs (12 atoms, 2 bands): 69 s (4,631 irreducible k-points) and 9.1 min (13,065 irreducible k-points) on 32 vCPUs (AMD EPYC).", "Together these used 11 vCPU-hours."]}}